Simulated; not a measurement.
{"series": "Guests put into the same voids of amorphous TiSi, in which only the guest changes", "guest": "La", "host": "amorphous TiSi", "what": "One extra La atom, put in turn into each cell's roomiest void and the roomiest that lies 4.5 Å or more from that, and the lowest way that was found out of the place in which it comes to rest. That can be the site of a host atom, which it has pushed away. These are single hops, often uphill or with neighbours moving too, and not a path across the film.", "method": "Plane-wave PAW DFT in our DFT code, in neutral cells at the host's own lattice, with a Gaussian smearing of 0.1 eV and no vibrational terms. r²SCAN relaxed the atoms to about 0.025 eV/Å, and ran climbing-image elastic bands to 0.06, at the one k-point (¼, ¼, ¼) and without the program's default test that a top has only one unstable direction. Its energies are single points with a search for lower electronic states, on a shifted 2×2×2 mesh, with a smooth cutoff centred on 510 eV, and are extrapolated to no smearing. PBEsol and RPBE have the same structures, scaled to the host's volume in that functional, with no relaxation or search of their own, so a very low barrier can come out negative. They start from r²SCAN's state, or for a foreign guest from V to Ni afresh, with a moment on it.", "search": "The learned potential PET-MAD-S 1.6 let the guest fall, up to six times, to any lower state that it found within 2 Å or behind a barrier under 0.3 eV. It then pulled it in up to 16 directions until it rested in a well 2 Å or more away, and relaxed up to six of those paths. r²SCAN ran up to four of the lowest. From r²SCAN's start, another learned potential then made bands to up to 32 points around the guest, and r²SCAN ran up to three of the lowest. Where r²SCAN met a lower start, both searches proposed again from there, for up to six rounds in all. r²SCAN's lowest band from the last start that moves the guest 1.8 Å or more is given, with any that ends in a well preferred.", "definitions": "The solution energy is the cell's with the guest, less the host's and that of an atom of the guest's element. Where the host relaxed to a lower state once the guest was taken out, that state is the reference (host_settled_by_eV). The barrier is the path's top over its start, and the top over the element is the sum of those two. Any settling of the glass along the path counts in its top and end. An element's reference is its crystal, relaxed in each functional: double hexagonal close-packed La. A rate is (kT/h) exp(−barrier/kT), with that prefactor assumed, for a guest that is already at the start. It ignores the hop back, and so is no rate of diffusion. Neighbours lie within 0.45 Å of the sum of the two covalent radii. Charges and volumes are Bader's, and are null where the program warned of unstable basins at or beside the guest, and for Be, whose charges proved erratic. Moments are Hirshfeld's, and in a host that is otherwise no magnet a small one on the cell alone may be an artefact. atoms_near lists those within 3.6 Å of the guest, by their x, y and z from it in Å. band is at the one k-point, and gives each image's distance of the guest from its start in Å, and its energy in eV. Of the other bands, an unfinished one was usually stopped as too high, so its top is no saddle, and one to no well ends under 0.05 eV below its top. band's_warnings are the program's own codes. estimated_change_at_a_relaxed_volume_eV comes from the pressures and the bulk modulus, and isn't included in any value.", "lab_check": "This missed its check. It rests on three loose measurements of Cu's activation energy, with a mark of 25% on average. The last probably includes the energy of solution, and our mean top over the element is 58% under it. We found no value that we could use for amorphous Ta–N, Ta–Si–N, Ti–Si–N, W–N or a carbide. In 32 scored cases in metallic glasses the same barrier was on average 53% off, and too low in all. So these single hops' barriers and rates shouldn't be taken for those of long-range diffusion. No solution energy was checked.", "known_errors": "Sites differ, so in nitrides and carbides a case's mean solution energy has a standard error of about 0.24 eV (34% of its typical size), and its mean barrier one of 0.23 eV (18%). In other hosts those are 0.16 eV (26%) and 0.18 eV (16%). A missed path leaves a barrier too high, and a missed site leaves a solution energy too high and usually its barrier too low. A settling of the glass that no run exposed counts as binding, and leaves a solution energy too low. The later rounds of the search lowered the first round's top by over 0.1 eV in 161 of 791 voids. In 5% of hops the motion across the top is chiefly the host's, so the barrier of the guest's own step may differ. In 15 cases, a search twice as hard from another seed moved 90 solution energies by a mean of 0.24 eV (31% of their mean size): 22 down and 14 up by over 0.1 eV, and at worst by 2.0. It moved 88 barriers by a mean of 0.29 eV (22% of their mean size): 22 down and 24 up by over 0.1 eV, and at worst by 2.5. It moved those 15 cases' mean barriers by a mean of 0.16 eV (12% of their mean size). Going from the one k-point to the mesh moved 1309 barriers of voids and vacancies by a mean of 0.05 eV (5% of their mean size), and a 3×3×3 mesh then moved 16 voids' barriers by a mean of 0.02 eV (1% of their mean size). VASP's r²SCAN, on the same structures, differed from 23 barriers by a mean of 0.005 eV (0.5% of their mean size). The test of a top's order left 13 voids' barriers unchanged, 12 of them in metallic glasses. Three more, in trial cells of nitrides, gave no comparison, as the repeat found a lower start. No larger cell was tried.", "the_host": {"cells": "3 periodic cells with no surface, chosen from four or five for a low energy and no strong Bragg peak, though so small a cell can be partly ordered or demixed. Learned potentials quenched them from the melt (NEP89, under 1 GPa, at about 2, 10 and 30 K/ps). The learned PET-MAD-S 1.6 annealed each briefly and kept whichever of 450 or more local disturbances, swaps of unlike atoms among them, lowered it, and r²SCAN relaxed it to about zero stress. Such a glass can still settle further, and a deposited film can be more porous, less pure or crystalline.", "atoms_in_a_cell": {"Si": 54, "Ti": 54}, "in_r²SCAN_without_spin": {"density_g_cm3": 4.21, "one_cell's_rough_bulk_modulus_GPa": 140, "states_at_the_Fermi_level_per_eV_and_atom": 0.58, "mean_Bader_charges_e": {"Si": -1.16, "Ti": 1.16}}}, "over_the_voids": {"solution_energy_eV": {"count": 6, "mean": {"r²SCAN": 0.97, "PBEsol": 0.9, "RPBE": 0.82}, "r²SCAN's_range": [0.04, 1.59], "r²SCAN's_standard_error": 0.25, "methods'_agreement_beyond_0.05_eV": {"on_each_member's_sign": {"agree": 5, "disagree": 0, "too_close_to_tell": 1}, "on_each_pair's_order": {"agree": 10, "disagree": 5}}}, "barrier_eV": {"count": 6, "mean": {"r²SCAN": 2.17, "PBEsol": 2.33, "RPBE": 2.1}, "r²SCAN's_range": [0.9, 3.97], "r²SCAN's_standard_error": 0.45, "methods'_agreement_beyond_0.05_eV": {"on_each_member's_sign": {"agree": 6, "disagree": 0}, "on_each_pair's_order": {"agree": 14, "disagree": 0, "too_close_to_tell": 1}}}, "top_over_the_element_eV": {"count": 6, "mean": {"r²SCAN": 3.14, "PBEsol": 3.23, "RPBE": 2.92}, "r²SCAN's_range": [2.35, 4.01], "r²SCAN's_standard_error": 0.22, "methods'_agreement_beyond_0.05_eV": {"on_each_member's_sign": {"agree": 6, "disagree": 0}, "on_each_pair's_order": {"agree": 12, "disagree": 2, "too_close_to_tell": 1}}}}, "voids": [{"cell": 1, "took_the_site_of_a_host_atom": "Ti", "doubts": ["Some of these results are doubtful; see the notes after them."], "solution_energy_eV": {"r²SCAN": 0.04, "PBEsol": 0.48, "RPBE": -0.01}, "barrier_eV": {"r²SCAN": 3.97, "PBEsol": 3.96, "RPBE": 3.69}, "top_over_the_element_eV": {"r²SCAN": 4.01, "PBEsol": 4.44, "RPBE": 3.68}, "end_over_start_eV": {"r²SCAN": 3.97, "PBEsol": 3.98, "RPBE": 3.73}, "log10_of_the_hop's_rate_per_s": {"100 °C": {"r²SCAN": -40.7, "PBEsol": -40.6, "RPBE": -37.0, "spread": 3.7}, "400 °C": {"r²SCAN": -16.6, "PBEsol": -16.5, "RPBE": -14.5, "spread": 2.1}}, "in_r²SCAN": {"start's_distance_from_the_void_Å": 2.2, "at_the_start": {"neighbours": {"Si": {"count": 9, "shortest_Å": 2.79, "mean_Å": 3.02}, "Ti": {"count": 9, "shortest_Å": 3.42, "mean_Å": 3.68}}, "charge_e": 1.26, "volume_Å³": 20.2, "moment_μB": 0.0, "cell's_moment_μB": 0.3, "atoms_near": "Si -2.60 -0.37 0.96; Si 2.50 0.97 -0.81; Si -0.68 0.22 2.85; Si 1.00 2.79 0.13; Si 1.20 -2.73 -0.24; Si -1.87 -0.97 -2.18; Si -1.47 1.39 -2.42; Si 2.73 -1.13 1.16; Si 1.53 -0.11 -2.94; Ti 0.41 -2.21 2.58; Ti 0.10 -2.33 -2.55; Ti -1.35 3.19 -0.78"}, "host_atoms_displaced_over_1_Å_at_the_start": {"Si": 6, "Ti": 2}, "rise_in_the_cell's_pressure_on_insertion_GPa": 4.71, "estimated_change_at_a_relaxed_volume_eV": {"solution_energy": -0.8, "barrier": -0.47}, "at_the_top": {"neighbours": {"Si": {"count": 5, "shortest_Å": 2.63, "mean_Å": 2.89}, "Ti": {"count": 6, "shortest_Å": 2.73, "mean_Å": 3.17}}, "charge_e": 0.92, "volume_Å³": 21.8, "moment_μB": 0.0, "atoms_near": "Si -1.47 2.05 0.73; Ti -1.22 -1.87 -1.57; Si 2.63 -0.92 -0.52; Si -0.38 -2.04 2.03; Si -0.51 0.95 -2.70; Ti 1.73 -0.48 2.36; Ti 1.35 -0.56 -2.71; Si 0.57 2.13 2.32; Ti -3.22 0.32 0.14; Ti 1.53 -2.92 0.43"}, "moving_most_across_the_top": "the guest", "at_the_end": {"neighbours": {"Si": {"count": 7, "shortest_Å": 2.66, "mean_Å": 3.07}, "Ti": {"count": 7, "shortest_Å": 2.53, "mean_Å": 3.25}}, "charge_e": 0.86, "volume_Å³": 21.1, "moment_μB": 0.0}, "jump_Å": 2.71, "neighbours_left_behind": 12, "other_atoms_that_moved_over_1_Å": ["Si 1.5"], "band": [[0.0, 0.0], [0.1, 0.16], [0.1, 0.43], [0.5, 0.89], [1.1, 2.09], [1.8, 3.62], [2.3, 4.05], [2.7, 3.97]], "other_bands'_tops_eV": ["5.38", "4.50 (to no well)"], "moved_with_spin": false, "rise_in_the_cell's_pressure_from_start_to_top_GPa": 1.23}, "notes_on_the_results": {"doubts": ["The end lies under 0.05 eV below the top, on the band or in the single points, so the guest may fall straight back."]}}, {"cell": 1, "took_the_site_of_a_host_atom": "Ti", "solution_energy_eV": {"r²SCAN": 1.05, "PBEsol": 1.33, "RPBE": 0.93}, "barrier_eV": {"r²SCAN": 2.06, "PBEsol": 2.16, "RPBE": 2.02}, "top_over_the_element_eV": {"r²SCAN": 3.11, "PBEsol": 3.49, "RPBE": 2.95}, "end_over_start_eV": {"r²SCAN": 1.8, "PBEsol": 1.69, "RPBE": 1.65}, "log10_of_the_hop's_rate_per_s": {"100 °C": {"r²SCAN": -15.0, "PBEsol": -16.3, "RPBE": -14.4, "spread": 1.9}, "400 °C": {"r²SCAN": -2.3, "PBEsol": -3.0, "RPBE": -2.0, "spread": 1.0}}, "in_r²SCAN": {"start's_distance_from_the_void_Å": 2.1, "at_the_start": {"neighbours": {"Si": {"count": 9, "shortest_Å": 2.98, "mean_Å": 3.13}, "Ti": {"count": 9, "shortest_Å": 3.03, "mean_Å": 3.47}}, "charge_e": null, "moment_μB": 0.0, "atoms_near": "Si -1.29 -0.68 2.60; Si 1.40 -1.31 -2.31; Si -0.96 1.75 2.26; Si 1.00 2.14 -1.89; Ti 2.85 0.95 -0.43; Si 2.31 0.49 1.95; Si -2.18 0.00 -2.18; Ti -2.96 0.49 0.86; Ti 2.18 -2.00 1.26; Si 0.28 -3.20 0.16; Si -1.46 2.86 0.18; Ti -1.83 -2.49 1.04; Ti -0.10 0.42 -3.45; Si -3.01 -1.61 -0.91; Ti -1.06 -2.37 -2.46"}, "host_atoms_displaced_over_1_Å_at_the_start": {"Si": 5, "Ti": 3}, "rise_in_the_cell's_pressure_on_insertion_GPa": 4.16, "estimated_change_at_a_relaxed_volume_eV": {"solution_energy": -0.62, "barrier": -0.35}, "at_the_top": {"neighbours": {"Si": {"count": 9, "shortest_Å": 2.88, "mean_Å": 3.21}, "Ti": {"count": 6, "shortest_Å": 3.04, "mean_Å": 3.47}}, "charge_e": 1.36, "volume_Å³": 22.0, "moment_μB": 0.0, "cell's_moment_μB": 0.4, "atoms_near": "Si 0.49 1.47 2.43; Ti -0.70 2.10 -2.09; Si -2.08 -1.95 -1.15; Si -1.27 -0.37 -2.79; Si 1.38 -2.74 -0.42; Si 1.90 1.76 -1.74; Si 0.81 -1.98 2.33; Ti -0.77 -3.05 0.78; Si -0.46 3.26 0.13; Ti -0.89 -0.52 3.33; Si -2.72 2.29 -0.26"}, "moving_most_across_the_top": "the guest", "at_the_end": {"neighbours": {"Si": {"count": 9, "shortest_Å": 2.89, "mean_Å": 3.09}, "Ti": {"count": 8, "shortest_Å": 3.28, "mean_Å": 3.56}}, "charge_e": 1.3, "volume_Å³": 20.6, "moment_μB": 0.0, "cell's_moment_μB": 0.9}, "jump_Å": 2.5, "neighbours_left_behind": 9, "other_atoms_that_moved_over_1_Å": ["Ti 3.2", "Si 2.2", "Si 1.2", "Ti 1.1"], "band": [[0.0, 0.0], [0.2, -0.03], [0.3, 0.08], [0.5, 0.37], [0.6, 1.3], [0.7, 2.0], [0.8, 2.03], [1.2, 2.17], [1.7, 2.13], [2.3, 1.93], [2.5, 1.88]], "band's_warnings": ["neb_end_point"], "other_bands'_tops_eV": ["2.64", "2.89", "2.89"], "moved_with_spin": false, "rise_in_the_cell's_pressure_from_start_to_top_GPa": 1.03}}, {"cell": 2, "solution_energy_eV": {"r²SCAN": 0.4, "PBEsol": 0.22, "RPBE": 0.26}, "barrier_eV": {"r²SCAN": 2.88, "PBEsol": 2.93, "RPBE": 2.9}, "top_over_the_element_eV": {"r²SCAN": 3.28, "PBEsol": 3.15, "RPBE": 3.16}, "end_over_start_eV": {"r²SCAN": 0.74, "PBEsol": 0.83, "RPBE": 0.78}, "log10_of_the_hop's_rate_per_s": {"100 °C": {"r²SCAN": -26.0, "PBEsol": -26.7, "RPBE": -26.3, "spread": 0.7}, "400 °C": {"r²SCAN": -8.4, "PBEsol": -8.8, "RPBE": -8.6, "spread": 0.4}}, "host_settled_by_eV": {"r²SCAN": 0.15}, "in_r²SCAN": {"start's_distance_from_the_void_Å": 1.2, "at_the_start": {"neighbours": {"Si": {"count": 8, "shortest_Å": 2.81, "mean_Å": 3.0}, "Ti": {"count": 12, "shortest_Å": 2.96, "mean_Å": 3.62}}, "charge_e": 1.17, "volume_Å³": 19.7, "moment_μB": 0.0, "atoms_near": "Si 2.35 1.12 1.06; Si -2.10 1.25 -1.39; Si 1.22 -2.00 1.71; Si 0.27 -1.40 -2.55; Si -2.04 -2.12 -0.06; Ti -0.22 2.37 1.75; Si 1.91 -2.29 -1.03; Si -0.94 0.34 3.03; Si 1.77 2.16 -1.66; Ti 0.00 1.16 -3.12; Ti 2.62 -0.14 -2.07; Ti -3.19 -0.14 1.30; Ti -1.32 -2.18 2.46; Ti -2.30 -1.23 -2.42; Ti -0.49 3.33 -1.27"}, "host_atoms_displaced_over_1_Å_at_the_start": {"Si": 4, "Ti": 3}, "rise_in_the_cell's_pressure_on_insertion_GPa": 2.65, "estimated_change_at_a_relaxed_volume_eV": {"solution_energy": -0.33, "barrier": -0.16}, "at_the_top": {"neighbours": {"Si": {"count": 4, "shortest_Å": 2.76, "mean_Å": 2.9}, "Ti": {"count": 9, "shortest_Å": 2.59, "mean_Å": 3.38}}, "charge_e": 0.76, "volume_Å³": 22.1, "moment_μB": 0.0, "atoms_near": "Ti 1.64 1.81 0.85; Si -0.13 -2.60 -0.90; Si -0.20 0.97 -2.59; Ti -1.07 2.65 -0.28; Ti -1.68 -2.01 1.18; Si 1.11 0.18 2.69; Ti 0.87 -2.38 1.69; Si -0.80 1.87 2.38; Ti -2.63 0.67 -2.06"}, "moving_most_across_the_top": "the guest", "at_the_end": {"neighbours": {"Si": {"count": 6, "shortest_Å": 2.92, "mean_Å": 2.99}, "Ti": {"count": 9, "shortest_Å": 2.67, "mean_Å": 3.28}}, "charge_e": 0.86, "volume_Å³": 20.9, "moment_μB": 0.0}, "jump_Å": 3.34, "neighbours_left_behind": 13, "other_atoms_that_moved_over_1_Å": ["Ti 2.4", "Si 1.6", "Si 1.4", "Ti 1.4"], "band": [[0.0, 0.0], [0.1, 0.28], [0.2, 0.78], [0.4, 1.04], [1.1, 1.99], [2.0, 2.89], [2.8, 2.52], [3.2, 2.07], [3.4, 1.42], [3.4, 1.07], [3.3, 0.73]], "other_bands'_tops_eV": ["2.96", "0.95 (to no well)"], "moved_with_spin": false, "rise_in_the_cell's_pressure_from_start_to_top_GPa": 0.66}}, {"cell": 2, "took_the_site_of_a_host_atom": "Ti", "solution_energy_eV": {"r²SCAN": 1.45, "PBEsol": 1.24, "RPBE": 1.37}, "barrier_eV": {"r²SCAN": 0.9, "PBEsol": 1.23, "RPBE": 0.91}, "top_over_the_element_eV": {"r²SCAN": 2.35, "PBEsol": 2.47, "RPBE": 2.28}, "end_over_start_eV": {"r²SCAN": 0.65, "PBEsol": 0.95, "RPBE": 0.64}, "log10_of_the_hop's_rate_per_s": {"100 °C": {"r²SCAN": 0.7, "PBEsol": -3.8, "RPBE": 0.7, "spread": 4.5}, "400 °C": {"r²SCAN": 6.4, "PBEsol": 3.9, "RPBE": 6.4, "spread": 2.5}}, "in_r²SCAN": {"start's_distance_from_the_void_Å": 1.8, "at_the_start": {"neighbours": {"Si": {"count": 8, "shortest_Å": 2.81, "mean_Å": 3.05}, "Ti": {"count": 9, "shortest_Å": 2.58, "mean_Å": 3.4}}, "charge_e": 0.81, "volume_Å³": 20.7, "moment_μB": 0.0, "atoms_near": "Ti 1.03 1.13 -2.07; Si 1.04 0.86 2.46; Si -1.56 0.47 -2.42; Si -1.89 -1.92 -1.15; Si 1.52 -1.36 -2.15; Ti 2.26 -1.02 1.69; Ti -3.05 0.16 0.34; Si 0.07 2.99 0.92; Ti -0.45 -2.85 1.33; Si -1.53 1.68 2.25; Si -0.93 2.72 -1.42; Si 2.01 -2.59 -0.12; Ti -0.94 -0.64 3.12; Ti 2.70 1.95 0.75"}, "host_atoms_displaced_over_1_Å_at_the_start": {"Si": 1, "Ti": 1}, "rise_in_the_cell's_pressure_on_insertion_GPa": 2.64, "estimated_change_at_a_relaxed_volume_eV": {"solution_energy": -0.25, "barrier": -0.18}, "at_the_top": {"neighbours": {"Si": {"count": 10, "shortest_Å": 2.83, "mean_Å": 3.2}, "Ti": {"count": 9, "shortest_Å": 2.87, "mean_Å": 3.51}}, "charge_e": 1.17, "volume_Å³": 20.7, "moment_μB": 0.0, "cell's_moment_μB": 0.7, "atoms_near": "Si -1.71 -0.09 -2.25; Ti -0.44 1.37 2.49; Si -1.28 -2.33 -1.17; Si 2.76 -0.74 -0.87; Si 1.47 -0.27 2.60; Ti 2.72 0.97 0.88; Si 1.21 2.82 0.98; Si -2.11 -0.76 2.40; Si 1.49 -2.76 -1.03; Ti -2.49 2.09 -0.62; Si 1.83 0.55 -2.72; Ti 0.50 -1.61 -2.92; Ti -3.33 -1.03 -0.46; Si 0.27 -3.48 0.83"}, "moving_most_across_the_top": "Si, 3.2 Å from the guest", "at_the_end": {"neighbours": {"Si": {"count": 9, "shortest_Å": 2.81, "mean_Å": 3.06}, "Ti": {"count": 8, "shortest_Å": 2.84, "mean_Å": 3.36}}, "charge_e": 1.13, "volume_Å³": 19.7, "moment_μB": 0.0, "cell's_moment_μB": 0.8}, "jump_Å": 2.46, "neighbours_left_behind": 8, "other_atoms_that_moved_over_1_Å": ["Ti 2.7", "Si 1.6"], "band": [[0.0, 0.0], [0.2, 0.04], [0.4, 0.4], [0.8, 0.68], [1.0, 0.59], [1.1, 0.6], [1.5, 0.62], [1.8, 0.76], [2.1, 0.84], [2.3, 0.7], [2.5, 0.54]], "other_bands'_tops_eV": ["0.84", "1.89 (unfinished)"], "moved_with_spin": false, "rise_in_the_cell's_pressure_from_start_to_top_GPa": 0.8}}, {"cell": 3, "took_the_site_of_a_host_atom": "Si", "solution_energy_eV": {"r²SCAN": 1.59, "PBEsol": 1.2, "RPBE": 1.21}, "barrier_eV": {"r²SCAN": 1.47, "PBEsol": 1.61, "RPBE": 1.54}, "top_over_the_element_eV": {"r²SCAN": 3.06, "PBEsol": 2.81, "RPBE": 2.74}, "end_over_start_eV": {"r²SCAN": 0.73, "PBEsol": 1.03, "RPBE": 0.78}, "log10_of_the_hop's_rate_per_s": {"100 °C": {"r²SCAN": -7.0, "PBEsol": -8.9, "RPBE": -7.9, "spread": 1.9}, "400 °C": {"r²SCAN": 2.1, "PBEsol": 1.1, "RPBE": 1.6, "spread": 1.0}}, "in_r²SCAN": {"start's_distance_from_the_void_Å": 1.9, "at_the_start": {"neighbours": {"Si": {"count": 8, "shortest_Å": 2.94, "mean_Å": 3.09}, "Ti": {"count": 9, "shortest_Å": 3.1, "mean_Å": 3.43}}, "charge_e": 1.14, "volume_Å³": 20.7, "moment_μB": 0.0, "atoms_near": "Si -0.36 1.60 -2.44; Si 1.40 -2.37 1.08; Si -0.66 2.88 -0.42; Si -1.47 -2.58 0.77; Si -2.24 1.79 1.16; Ti -0.22 -1.43 2.74; Ti 2.90 0.32 1.14; Si 1.42 2.68 0.89; Si 0.78 1.08 2.95; Ti 1.39 -0.10 -2.92; Si 0.57 -2.42 -2.12; Ti -2.07 -1.90 -1.73; Ti 2.76 -1.76 -0.86; Ti -2.82 1.42 -1.47; Ti -3.35 -0.50 0.84"}, "host_atoms_displaced_over_1_Å_at_the_start": {"Si": 5, "Ti": 2}, "rise_in_the_cell's_pressure_on_insertion_GPa": 3.46, "estimated_change_at_a_relaxed_volume_eV": {"solution_energy": -0.43, "barrier": -0.04}, "at_the_top": {"neighbours": {"Si": {"count": 9, "shortest_Å": 2.9, "mean_Å": 3.22}, "Ti": {"count": 8, "shortest_Å": 2.86, "mean_Å": 3.36}}, "charge_e": 1.06, "volume_Å³": 21.8, "moment_μB": 0.0, "cell's_moment_μB": 1.3, "atoms_near": "Ti -1.97 -1.95 -0.73; Si 0.80 -2.39 -1.43; Si 0.05 2.74 1.01; Ti -2.72 1.35 -0.23; Si -0.98 -0.94 -2.79; Si -1.58 1.56 2.21; Ti 2.00 1.13 2.27; Si 1.59 -1.39 2.48; Si -1.25 -2.39 1.88; Ti 2.77 -1.84 0.27; Si -0.79 3.10 -1.16; Si -1.30 1.52 -2.78; Ti 1.96 2.79 -0.59; Si 3.47 0.74 -0.02"}, "moving_most_across_the_top": "Ti, 3.6 Å from the guest", "at_the_end": {"neighbours": {"Si": {"count": 8, "shortest_Å": 2.91, "mean_Å": 3.12}, "Ti": {"count": 9, "shortest_Å": 2.85, "mean_Å": 3.5}}, "charge_e": 1.14, "volume_Å³": 21.5, "moment_μB": 0.0}, "jump_Å": 2.24, "neighbours_left_behind": 8, "other_atoms_that_moved_over_1_Å": ["Ti 2.4", "Si 1.5", "Ti 1.5", "Ti 1.4", "Si 1.3", "Si 1.3", "Si 1.2", "Ti 1.1", "Ti 1.1"], "band": [[0.0, 0.0], [0.2, 0.63], [0.5, 0.46], [0.7, 0.16], [0.7, 0.63], [1.1, 1.5], [2.2, 0.8]], "proposed_paths_that_gave_no_band": 1, "moved_with_spin": false, "rise_in_the_cell's_pressure_from_start_to_top_GPa": 0.16}}, {"cell": 3, "took_the_site_of_a_host_atom": "Si", "solution_energy_eV": {"r²SCAN": 1.3, "PBEsol": 0.96, "RPBE": 1.15}, "barrier_eV": {"r²SCAN": 1.71, "PBEsol": 2.07, "RPBE": 1.53}, "top_over_the_element_eV": {"r²SCAN": 3.01, "PBEsol": 3.03, "RPBE": 2.68}, "end_over_start_eV": {"r²SCAN": 0.75, "PBEsol": 1.01, "RPBE": 0.58}, "log10_of_the_hop's_rate_per_s": {"100 °C": {"r²SCAN": -10.2, "PBEsol": -15.1, "RPBE": -7.8, "spread": 7.3}, "400 °C": {"r²SCAN": 0.3, "PBEsol": -2.3, "RPBE": 1.7, "spread": 4.0}}, "in_r²SCAN": {"start's_distance_from_the_void_Å": 2.6, "at_the_start": {"neighbours": {"Si": {"count": 7, "shortest_Å": 2.9, "mean_Å": 3.1}, "Ti": {"count": 9, "shortest_Å": 2.61, "mean_Å": 3.24}}, "charge_e": 0.72, "volume_Å³": 21.4, "moment_μB": 0.0, "cell's_moment_μB": 0.4, "atoms_near": "Ti 1.80 -1.88 -0.16; Si -0.69 -1.08 2.60; Ti -0.39 -2.25 -1.83; Ti -1.66 1.32 2.05; Si -1.41 0.15 -2.68; Si -0.58 3.01 0.13; Si 2.99 0.46 -0.52; Ti -2.66 1.38 -0.77; Ti 1.88 2.24 1.13; Si -0.73 -2.98 0.83; Si 2.65 -0.18 1.77; Si 0.88 -0.32 -3.10; Ti -0.04 2.41 -2.29"}, "host_atoms_displaced_over_1_Å_at_the_start": {"Si": 3, "Ti": 3}, "rise_in_the_cell's_pressure_on_insertion_GPa": 2.67, "estimated_change_at_a_relaxed_volume_eV": {"solution_energy": -0.26, "barrier": -0.36}, "at_the_top": {"neighbours": {"Si": {"count": 7, "shortest_Å": 2.71, "mean_Å": 3.1}, "Ti": {"count": 9, "shortest_Å": 2.72, "mean_Å": 3.23}}, "charge_e": 0.83, "volume_Å³": 20.4, "moment_μB": 0.0, "cell's_moment_μB": 0.7, "atoms_near": "Si -2.45 -0.14 -1.14; Ti -1.12 2.35 -0.78; Si 2.46 -0.06 1.37; Ti -1.65 -2.24 0.64; Ti 2.24 1.57 -0.95; Ti 1.08 -2.17 1.75; Si 0.52 -2.98 -0.59; Si -0.88 -0.99 2.92; Si 1.91 -0.29 -2.63; Si 1.09 3.03 0.72; Ti 2.85 -1.58 -0.62; Si -1.29 2.54 1.73; Ti 1.03 1.47 2.84; Ti -1.36 -2.12 -2.44; Ti -3.34 0.83 0.93"}, "moving_most_across_the_top": "Si, 5.7 Å from the guest", "at_the_end": {"neighbours": {"Si": {"count": 7, "shortest_Å": 2.79, "mean_Å": 3.08}, "Ti": {"count": 10, "shortest_Å": 2.71, "mean_Å": 3.34}}, "charge_e": 0.86, "volume_Å³": 20.2, "moment_μB": 0.0, "cell's_moment_μB": 0.5}, "jump_Å": 2.61, "neighbours_left_behind": 7, "other_atoms_that_moved_over_1_Å": ["Si 3.0", "Si 2.3", "Si 1.7", "Ti 1.4"], "band": [[0.0, 0.0], [0.2, 0.8], [0.4, 1.56], [0.9, 1.53], [1.2, 1.42], [1.6, 1.05], [1.9, 1.71], [2.3, 1.56], [2.6, 1.4], [2.7, 1.14], [2.6, 0.88]], "other_bands'_tops_eV": ["1.95"], "moved_with_spin": false, "rise_in_the_cell's_pressure_from_start_to_top_GPa": 1.47}}], "run_times": ["a search for paths on the learned potential PET-MAD-S 1.6 (109 atoms): 5,224 s on 16 vCPUs (AMD EPYC).", "r²SCAN relaxations and elastic bands in our DFT code, for a guest in a void, 10 runs (109 atoms): 24 to 87 s each on one H100.", "searches for saddles and their ends with a learned potential, and not DFT, 6 runs (109 atoms): 3 to 27 s each on one shared H100.", "searches for lower electronic states, and single points in r²SCAN, PBEsol and RPBE, in our DFT code, 8 runs (108 to 109 atoms): 35 to 161 s each on one H100.", "a search for paths on the learned potential PET-MAD-S 1.6, 2 runs (109 atoms): 1,747 to 3,147 s each on 4 vCPUs (AMD EPYC).", "r²SCAN relaxation of an element's crystal in our DFT code (4 atoms): 338 s on 8 vCPUs (AMD EPYC).", "PBEsol relaxation of an element's crystal in our DFT code (4 atoms): 19 s on 8 vCPUs (AMD EPYC).", "RPBE relaxation of an element's crystal in our DFT code (4 atoms): 20 s on 8 vCPUs (AMD EPYC).", "searches for lower electronic states, and single points in r²SCAN, PBEsol and RPBE, in our DFT code, 2 runs (108 atoms): 31 to 33 s each on one H200."]}